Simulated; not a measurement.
{"formula": "SrFe12O19", "space_group": "P6_3/mmc", "property": "the optical frequencies, with the atoms that move in each", "method": {"name": "lattice dynamics at Γ, starting from the crystal as relaxed in r²SCAN0", "program": "our DFT code", "as_run": ["Our DFT code calculated the vibrations at Γ from displacements in r²SCAN0, for the relaxed crystal, in its magnetic order. The force constants come from a coarser k-mesh than usual, on which soft polar vibrations come out too soft."], "in_general": "The harmonic frequencies at the zone centre of the primitive cell are calculated in the ground state's own method and magnetic order, for a metal or an insulator. They leave out the longitudinal shift, anharmonicity and the rest of the zone, so they can't show that a crystal is stable. Against 15 or more crystals' measurements, r²SCAN's and HSE06's highest frequency was typically 2 or 3% off, more if soft. Our DFT code gives the force constants, or VASP the forces on displaced atoms, from which our own scripts take them. The scripts impose the crystal's symmetry and the acoustic sum rule, and find the modes."}, "notes": ["Our DFT code calculated the vibrations at Γ from displacements in r²SCAN0, for the relaxed crystal, in its magnetic order. The force constants come from a coarser k-mesh than usual, on which soft polar vibrations come out too soft."], "caution": "Some of these results are doubtful; see the notes after them.", "structure": {"cell": {"a": 5.861, "c": 22.896}, "sites": [["Sr", "2c", "1/3", "2/3", 0.25], ["Fe", "2a", 0, 0, 0], ["Fe", "2b", 0, 0, 0.25], ["Fe", "4f", "1/3", "2/3", 0.5274], ["Fe", "4f", "1/3", "2/3", 0.691], ["Fe", "12k", 0.1688, 0.3376, 0.1092], ["O", "4e", 0, 0, 0.1517], ["O", "4f", "1/3", "2/3", 0.0551], ["O", "6h", 0.8182, 0.6364, 0.25], ["O", "12k", 0.1566, 0.3132, 0.5525], ["O", "12k", 0.4958, 0.9916, 0.1509]], "relaxed_in": "r²SCAN0", "starting_structure": "a measured one from the Crystallography Open Database"}, "values": {"lowest_optical_vibration_at_Γ_in_cm⁻¹": null, "highest_vibration_at_Γ_without_the_longitudinal_shift_in_cm⁻¹": null}, "notes_on_the_results": {"notes": ["This tool's values are printed only as calculated, and are too unsure to count as results. It has a soft vibration that may be polar, which may need a finer k-mesh than is used for a cell of this size.", "Optical vibrations at Γ in cm⁻¹, each with the element that has the largest share of its kinetic energy: 48 (79% Fe), 51 (×2, 70% Fe), 54 (×2, 50% Sr), 60 (66% Fe), 69 (×2, 86% Sr), 78 (×2, 45% Sr), 91 (×2, 72% Fe), 97 (70% O), 97 (70% O), 101 (70% Fe), 108 (50% Sr), 114 (70% Sr), 126 (×2, 75% Fe), 136 (90% Fe), 136 (90% Fe), 142 (×2, 86% Fe), 149 (73% Fe), 154 (60% Fe), 154 (60% Fe), 159 (×2, 57% Fe), 169 (×2, 75% Fe), 171 (×2, 66% Fe), 176 (×2, 76% Fe), 177 (×2, 82% Fe), 182 (×2, 83% Fe), 194 (76% Fe), 195 (×2, 92% Fe), 196 (×2, 93% Fe), 208 (83% Fe), 216 (86% Fe), 220 (×2, 63% O), 222 (×2, 81% Fe), 223 (×2, 74% Fe), 224 (87% Fe), 224 (×2, 54% O), 225 (84% Fe), 229 (79% Fe), 247 (×2, 69% O), 248 (×2, 55% O), 249 (×2, 81% Fe), 270 (75% Fe), 277 (×2, 70% Fe), 284 (×2, 72% Fe), 290 (100% O), 290 (100% O), 296 (×2, 84% O), 296 (×2, 89% O), 297 (×2, 90% O), 298 (×2, 81% O), 308 (53% Fe), 315 (×2, 78% Fe), 317 (78% Fe), 331 (×2, 62% O), 332 (100% O), 332 (100% O), 333 (65% Fe), 335 (×2, 69% O), 339 (×2, 73% Fe), 340 (62% O), 351 (87% Fe), 353 (59% Fe), 360 (×2, 72% Fe), 362 (75% Fe), 373 (54% O), 374 (×2, 75% Fe), 375 (60% O), 376 (×2, 87% O), 378 (×2, 97% O), 381 (×2, 87% Fe), 405 (×2, 91% O), 409 (×2, 91% O), 412 (×2, 90% O), 420 (×2, 92% O), 425 (53% O), 432 (59% O), 437 (52% Fe), 448 (×2, 87% O), 449 (55% Fe), 449 (×2, 87% O), 449 (×2, 87% O), 450 (×2, 86% O), 476 (90% O), 476 (90% O), 476 (×2, 84% O), 477 (×2, 85% O), 477 (90% O), 477 (90% O), 478 (×2, 93% O), 478 (×2, 93% O), 483 (66% O), 494 (66% O), 494 (77% O), 503 (65% O), 517 (86% O), 522 (84% O), 536 (92% O), 537 (93% O), 551 (83% O), 559 (×2, 89% O), 560 (×2, 89% O), 560 (×2, 90% O), 560 (×2, 90% O), 573 (×2, 89% O), 573 (×2, 87% O), 573 (×2, 87% O), 574 (×2, 89% O), 608 (×2, 82% O), 608 (×2, 82% O), 640 (85% O), 645 (×2, 95% O), 647 (×2, 96% O), 648 (×2, 96% O), 649 (×2, 97% O), 652 (90% O), 652 (89% O), 708 (99% O), 708 (99% O), 717 (78% O), 732 (90% O), 734 (94% O), 736 (92% O), 739 (93% O), 740 (98% O), 745 (96% O), 780 (99% O), 780 (99% O). In a polar crystal these are the transverse frequencies.", "Each element's frequency in cm⁻¹, if one of its atoms moved in every primitive cell, all in step, with the other atoms held, as a root mean square over sites and directions: Sr 105, Fe 298 and O 480. The root mean square of all the frequencies at Γ, with the three acoustic ones as zero, is 413 cm⁻¹."]}, "run_times": {"this_calculation": ["Our DFT code, r²SCAN0 finite-difference Γ-point phonons with their ground state (64 atoms, 9 k-points, spin-polarised): 3.0 h on 32 vCPUs (AMD EPYC)."]}}